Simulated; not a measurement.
{"formula": "GeSb2Te4", "space_group": "R3m", "property": "point defect", "of": {"defect": "interstitial H"}, "method": {"name": "HSE06 supercell at one k-point, with the atoms held where r²SCAN+rVV10 left them after a search in PBEsol, and corrected for its size", "program": "VASP 6.6.1, with our DFT code for the band gap and the permittivities, and pydefect 0.10.1 for the correction", "known_error": "Hydrogen's levels were 0.09 eV from measured ones on average in eight semiconductors."}, "notes": ["Charges from +1 to −1 were calculated, in a supercell of 49 atoms whose images lie 11.2 Å apart. There, at one mean-value k-point, away from Γ, VASP relaxed eleven defect structures with PBEsol, and then, with r²SCAN+rVV10, the best at each charge that the defect held. A relaxation stops, often at its first step in the second functional, once it is predicted to gain under 4 meV more in the first or 8 meV in the second, and that gain is counted. One that runs out of steps may have up to 50 meV left. The size correction (after Kumagai and Oba) uses a static permittivity of 34 to 156 by axis, from our DFT code's perturbation theory with r²SCAN. That functional gives this crystal a direct gap of only 0.25 eV, so the permittivity is a rough one, from a coarse k-mesh that avoids the points of high symmetry.", "Only its likeliest places were calculated, so a lower one may have been missed. Only the nearest neighbours are listed, so longer bonds may be left out.", "A shallow level's depth isn't the hybrid's own, since the model takes its mass and permittivity from the study in r²SCAN.", "The remaining notes are on the crystal's structure and ground state.", "Without spin–orbit coupling, a narrow gap in r²SCAN+rVV10 of a compound of Sb, Te, Hg or Tl can be too wide as well as too narrow.", "With spin–orbit coupling a gap in r²SCAN+rVV10 is usually too narrow, so it needn't be nearer the real one than the gap without."], "caution": "The crystal's structure or ground state is in some doubt; see the notes after the results.", "values": {"host_band_gap_eV": 0.4, "stable_charges": [1, 0], "transition_levels": [{"charges": "+1/0", "above_valence_band_eV": 0.4, "below_conduction_band_eV": 0.0, "kind": "shallow donor"}]}, "structure": {"cell": {"a": 4.243, "c": 41.948}, "sites": [["Ge", "3a", 0, 0, 0], ["Sb", "3a", 0, 0, 0.1452], ["Sb", "3a", 0, 0, 0.5739], ["Te", "3a", 0, 0, 0.2821], ["Te", "3a", 0, 0, 0.4379], ["Te", "3a", 0, 0, 0.7], ["Te", "3a", 0, 0, 0.8603]], "relaxed_in": "r²SCAN+rVV10", "starting_structure": "a calculated one from the Materials Project"}, "ground_state": {"method": "r²SCAN+rVV10", "program": "our DFT code", "energy_above_hull_meV_per_atom": 15, "magnetic_order": "none"}, "notes_on_the_results": {"notes": ["VASP then ran HSE06 on two of the defect's structures and on the perfect cell, with the atoms held. Those are the states that were stable in r²SCAN or might become so, and the hybrid hasn't tested any other charge. The valence-band top is the perfect cell's highest level, moved by r²SCAN's step from its k-point to the true top, and the gap of 0.4 eV is HSE06's by our DFT code. Spin–orbit coupling is left out, and may narrow that gap by up to a few tenths of an eV.", "As the Fermi level rises through the gap, the defect's charge goes from +1 to 0. (+1/0) is shallow: no deeper state of its electron was found, and a hydrogen-like model with a calculated band mass of 0.61 free-electron masses binds it by under 0.01 eV. No negative state was found to be stable in the gap (though the crossing (+1/−1) lies only 0.05 eV inside the conduction band).", "Counting from the valence-band top, the study from r²SCAN+rVV10's energies, in the same gap, has (+1/−1) at 0.33 eV.", "At a charge of +1, it has 1 Ge at 1.57 Å.", "The remaining notes are on the crystal's structure and ground state.", "Another structure of this formula, one from Alexandria in space group R-3m, lies 7 meV per atom below the crystal."]}, "run_times": {"this_property": ["Our DFT code, r²SCAN single point, 2 runs (7 atoms): 5 s (49 k-points) and 8 s (196 k-points) on 4 vCPUs (AMD EPYC 9R45).", "Our DFT code, r²SCAN single point with band energies, 4 runs (7 atoms): from 6 s (121 k-points, bands at 3 k-points) to 14 s (121 k-points, bands at 88 k-points) on 4 vCPUs, summing to 39 s.", "Our DFT code, HSE06 single point with band energies, 2 runs (7 atoms, 100 k-points, bands at 3 k-points): 74 to 80 s each on 16 vCPUs (AMD EPYC).", "Our DFT code, r²SCAN DFPT permittivity and Born charges with their ground state (7 atoms, 49 k-points): 4.8 min on 4 vCPUs (Intel Xeon 6975P-C).", "Our DFT code, r²SCAN DFPT Γ-point phonons with their ground state (7 atoms, 49 k-points): 14 min on 4 vCPUs (AMD EPYC 9R45).", "pydefect, finite-size charge corrections, 13 runs: 2 to 3 s each on 4 vCPUs, summing to 30 s.", "Its runs, timed or not, include those on the perfect crystal, and the semilocal search for the defect's structures."]}}